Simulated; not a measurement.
{"formula": "CuF2", "space_group": "P2_1/c", "property": "surface energy and band edges", "of": {"face": "(1 1 0)", "termination": "half a plane of F, with half a plane of Cu at 0.12 Å, half a plane of F at 0.25 Å and Cu at 1.33 Å beneath it as cut"}, "method": {"name": "r²SCAN on a slab, with HSE06 for the band edges that are marked so", "program": "dft", "known_error": "Magnets with a gap are untested, and on ten faces of other crystals ionisation energies were on average 0.8 eV too low in r²SCAN and 0.4 eV off in HSE06, and up to 1.7 and 1.1 too low."}, "notes": ["The slab was started in the crystal's magnetic order, and no other was tried at the face.", "The moments are sizes, for each element's outermost atoms, however deep those lie. Each is within a sphere whose radius is about 0.4 of its atom's shortest bond, so a change in that bond at the face changes the value by that alone.", "The cut isn't flat, but goes round some atoms.", "The cut breaks 17.6 Cu–F (1.90 to 2.34 Å) bonds per nm², for the two new faces together.", "The slab's atoms weren't shaken in DFT, so any distortion that orders the orbitals at the face may have been missed. In our tests with a U on six faces whose ions have a choice of orbitals, shaking lowered two surface energies, by 12 and 23%.", "The slab is bare and stoichiometric. A learned potential (PET-OMat) chose its cut and starting positions, from which r²SCAN relaxed it, with its middle held. A reconstruction may have been missed.", "The remaining notes are on the crystal's structure and ground state.", "r²SCAN can choose the wrong magnetic order, or give one to a crystal that really has none."], "caution": "Some of these results are doubtful; see the notes after them.", "structure": {"cell": {"a": 3.331, "b": 4.528, "c": 5.303, "beta": 120.58}, "sites": [["Cu", "2a", 0, 0, 0], ["F", "4e", 0.2483, 0.1993, 0.7904]], "relaxed_in": "r²SCAN", "starting_structure": "a measured one from the Crystallography Open Database", "slab": {"atoms": 96, "thickness_A": 19.4, "surface_cell": {"a": 5.3, "b": 10.89, "gamma": 79.9}}}, "values": {"surface_energy_J_per_m2": 0.49, "ionisation_energy_eV": 7.16, "electron_affinity_eV": 5.79, "ionisation_energy_hse06_eV": 8.98, "electron_affinity_hse06_eV": 4.28, "gap_at_face_eV": 1.37, "tensile_surface_stress_averaged_over_directions_N_per_m": -0.2, "outer_atoms_move_out_from_slab_middle_A": {"F": {"least": -0.25, "greatest": 0.04}}, "moment_within_spheres_of_topmost_atoms_μB": {"Cu": 0.73}, "their_moment_within_spheres_in_the_crystal_μB": {"Cu": 0.74}}, "ground_state": {"method": "r²SCAN", "program": "dft", "energy_above_hull_meV_per_atom": 0, "magnetic_order": "antiferromagnetic"}, "notes_on_the_results": {"notes": ["Relaxing forms new Cu–F bonds of 1.92 Å in place of severed ones.", "It moves Cu atoms by up to 1.2 Å, so the values are of a face that has rearranged, and may no longer end as it was cut.", "The remaining notes are on the crystal's structure and ground state.", "Only estimates put some other structures of this formula higher, so one may still be lower. They rest partly on a stored DFT result in the DFT code's r²SCAN, and partly on a structure that a learned potential relaxed, and DFT didn't.", "Without a U, the gap in r²SCAN of a compound with moments on an open d shell can be several times too narrow."]}, "run_times": {"this_property": ["The learned potential PET-OMat, first guess at the structure, which DFT may not use (12 atoms): 10 s on 4 vCPUs (AMD EPYC).", "The learned potential PET-OMat, screening and relaxations of candidate slabs, 3 runs (at most 96 atoms): from 1.7 min (1 face) to 5.2 min (14 faces) on 16 vCPUs (AMD EPYC), summing to 8.6 min.", "r²SCAN relaxation in a fixed cell, 6 runs (spin-polarised, cell with vacuum): from 22 s (24 atoms, 16 k-points, 6 steps) to 1.9 min (96 atoms, 8 k-points, 4 steps) on 16 vCPUs (AMD EPYC), summing to 6.2 min.", "r²SCAN single point, 8 runs (spin-polarised, cell with vacuum): from 14 s (24 atoms, 20 k-points) to 1.8 min (96 atoms, 8 k-points) on 16 vCPUs, summing to 5.1 min.", "r²SCAN single point, 4 runs (spin-polarised): from 13 s (12 atoms, 100 k-points) to 27 s (24 atoms, 9 k-points, cell with vacuum) on 4 vCPUs (AMD EPYC), summing to 67 s.", "r²SCAN single point with band energies, 3 runs (spin-polarised, cell with vacuum): from 62 s (36 atoms, 20 k-points, bands at 28 k-points) to 3.8 min (96 atoms, 8 k-points, bands at 22 k-points) on 16 vCPUs (AMD EPYC), summing to 6.2 min.", "r²SCAN single point with band energies (12 atoms, 75 k-points, bands at 1 k-point, spin-polarised): 10 s on 4 vCPUs (AMD EPYC).", "HSE06 single point with band energies (12 atoms, 75 k-points, bands at 4 k-points, spin-polarised): 24 s on 16 vCPUs (AMD EPYC).", "HSE06 single point, 3 runs (spin-polarised, cell with vacuum): from 72 s (24 atoms, 9 k-points) to 4.9 min (60 atoms, 6 k-points) on 16 vCPUs (AMD EPYC), summing to 7.7 min.", "Together these used 9.2 vCPU-hours.", "These runs were for 3 cuts of its faces together."]}}